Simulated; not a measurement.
{"property": "how strain changes a hop's barrier", "host": "rhombohedral LaAlO3", "formula": "LaAlO3", "defect": "N on a site of O paired with a vacancy of O", "symbol": "N_O–v_O", "method": "Plane-wave PAW DFT, in a supercell of 160 sites with one k-point away from Γ, Gaussian smearing of 0.01 eV and no symmetry, at 0 K and without vibrations, dispersion or spin–orbit coupling. The starts are the lowest form and the highest saddle of the lowest path for long-range travel that a search with elastic bands had found in r²SCAN, without strain and with an older build. That path keeps the vacancy within 4.6 Å of the guest. r²SCAN relaxed the atoms to 0.005 eV/Å without strain, and to 0.01 at each strain of the series. The saddle, to twice those forces, came from a minimum-mode search that tested its curvature and order once but not its ends, and was mostly followed by relaxations across that mode and our own Newton steps along it. HSE06 and PBEsol each moved the atoms again, without strain. Each method has its own lattice and elastic constants, and its cutoff's middle is 570 eV in r²SCAN, 510 eV in HSE06 and 510 eV in PBEsol. Each relaxed cell was searched for lower electronic states. A strained one starts from the unstrained structure and magnetic order, so another form may come lower under strain. Dipoles come from the stress less the perfect supercell's, averaged over the defect's own symmetry. Charged formation energies have Kumagai and Oba's correction, with r²SCAN's static permittivity and its slope in the strain. Their dipoles take the band edge's own slope, in place of the program's estimated offset. A barrier is a plain difference of energies.", "known_error": "This kind missed its check against measurements. The main methods missed five measured migration volumes, all small, by 93% of their mean size on average. Only one was in a host with a gap, germanium, where r²SCAN has the right sign but over twice the size. No saddle's anisotropy was checked. A migration volume can depend on the supercell's size, mostly in oxides and Ge. In r²SCAN a larger supercell changed 13 of 77 migration volumes by over 10% and 0.5 Å³, with a median of 19% among those. Ten of them were among the 32 in oxides, and two among the five in Ge.", "definitions": "Strain and stress are positive in tension. The conventional cell's a lies along x and its b in the plane of x and y, and tensors are listed as xx, yy, zz, yz, xz and xy. The elastic dipole is minus the formation energy's slope in the strain, with the atoms' chemical potentials fixed. The relaxation volume is that energy's slope in the pressure, where 1 Å³ is 6.24 meV/GPa. It's the crystal's change of volume at a fixed number of sites. An atom's listed neighbours are only its nearest, and may leave out bonds that are over about a tenth longer. So these volumes and the series leave out the new site that a vacancy's atom may take elsewhere, which its formation volume and enthalpy would include. A charged defect's values depend on where its electrons go, and have the Fermi level tied to the valence band's top unless they name the conduction band. Where a strain splits either edge, dipoles and slopes take its mean. The barrier is the saddle's energy over the lowest form's, which needn't lie beside it, and leaves out the defect's formation. The migration dipole is the saddle's less the mean over the lowest form's orientations, and a positive migration volume means that pressure raises the barrier. Under biaxial strain the crystal is a film on the named plane with a free face, and under uniaxial stress a bar along the named direction with free sides, both by linear elasticity. Slopes are for the printed orientation under each equivalent plane or direction. The series takes at each sign the one that lowers the energy most, as if the defect could turn, and does so for the form and the saddle separately, so it gives the easiest copy of this hop, which needn't be enough for long-range travel. The barrier's slopes hold only while a strain splits the lowest form's orientations by less than kT.", "notes": ["This host's stress is far from linear in a strain of 1%, so its elastic constants, and the volumes and slopes that rest on them, are rough.", "Another form lay within 0.15 eV of the lowest, and could fall below it under strain.", "This charge needn't be the stable one at a given Fermi level.", "The series has no value for the lowest form at a biaxial strain of -2% and a biaxial strain of -1%, since the whole supercell distorted, so the strained host may not be stable around it.", "The test that the saddle is of first order didn't settle.", "At a biaxial strain of -2% in r²SCAN, the saddle may have changed its form, as an atom moved 0.16 Å and its energy is 193 meV higher than the stresses account for.", "At a uniaxial strain of +1% in r²SCAN, the saddle may have changed its form, as its energy is 17 meV higher than the stresses account for.", "The series has no value for the saddle at a biaxial strain of -1%, since the whole supercell distorted, so the strained host may not be stable around it."], "host_crystal": {"space_group": "R-3c", "a_b_c_Å": {"r²SCAN": [5.369, 5.369, 13.111], "HSE06": [5.359, 5.359, 13.07], "PBEsol": [5.354, 5.354, 13.05]}, "volume_per_atom_Å3": {"r²SCAN": 10.91, "HSE06": 10.83, "PBEsol": 10.8}, "bulk_modulus_GPa": {"r²SCAN": 200, "HSE06": 200, "PBEsol": 195}, "elastic_constants_in_r²SCAN_GPa": {"C11": 335, "C12": 164, "C13": 95, "C14": 47, "C24": -47, "C33": 427, "C44": 114, "C56": 47, "C66": 86}, "band_gap_eV": {"r²SCAN": 4.39, "HSE06": 5.46, "PBEsol": 3.94}, "gap_under_pressure_meV_per_GPa": {"r²SCAN": -5.9, "HSE06": -9.1, "PBEsol": -7.3}}, "lowest_form": {"charge": 1, "net_spin_μB": 0, "structure_in_r²SCAN": {"point_group_within_0.1_Å": "1", "in_words": "One N has 2 Al at 1.86 to 1.96 Å and 3 La at 2.53 to 2.67 Å, and lies 0.23 Å from a site of O, which in the perfect crystal has 6 neighbours at a mean 2.42 Å. A site of O, which in the perfect crystal has 6 neighbours at a mean 2.42 Å, is empty, with 2 Al at 2.07 Å, 1 La at 2.60 Å and 3 La at 2.75 to 2.94 Å from its middle.", "nearest_atoms_Å": ["N -0.63 0.33 1.01", "Al -0.74 -1.33 0.17", "Al -0.61 1.85 2.24", "Al 2.18 0.35 -2.19", "La -0.68 1.91 -0.96", "La -3.28 0.32 1.17", "La 2.03 0.34 1.26", "La -0.70 -1.26 -3.28", "La 2.10 -2.87 -1.00"]}, "Bader_charges_and_volumes_in_r²SCAN": "N -2.09 e and 14.7 Å³; the perfect host's Al +2.60 e and 3.0 Å³; the perfect host's La +2.14 e and 16.6 Å³; the perfect host's O -1.58 e and 11.6 Å³", "elastic_dipole_eV": {"r²SCAN": [0.6, 3.3, 1.9, 1.5, 2.7, -0.6], "HSE06": [0.5, 3.4, 2.0, 1.6, 2.6, -0.4], "PBEsol": [0.2, 3.2, 1.8, 1.6, 2.5, -0.2]}, "relaxation_volume_Å3": {"r²SCAN": 1.6, "HSE06": 1.6, "PBEsol": 1.4}, "relaxation_volume_with_the_Fermi_level_at_the_conduction_band_Å3": {"r²SCAN": 0.6, "HSE06": 0.1, "PBEsol": 0.2}}, "saddle": {"charge": 1, "net_spin_μB": 0, "structure_in_r²SCAN": {"point_group_within_0.1_Å": "1", "in_words": "One N lies between the sites, with 1 Al at 1.78 Å and 2 La at 2.21 to 2.27 Å. A site of O, which in the perfect crystal has 6 neighbours at a mean 2.42 Å, is empty, with 2 Al at 2.02 to 2.04 Å, 1 La at 2.59 Å and 3 La at 2.76 to 2.86 Å from its middle. A site of O, which in the perfect crystal has 6 neighbours at a mean 2.42 Å, is empty, with 2 Al at 2.02 to 2.04 Å, 3 La at 2.62 to 2.75 Å and 1 La at 2.92 Å from its middle. The host's other largest moves are O by 0.32 Å.", "nearest_atoms_Å": ["N 0.18 -0.04 0.03", "Al -1.59 -0.13 -0.02", "Al 1.37 -1.72 2.22", "Al 1.38 1.46 -2.26", "La 1.32 1.51 1.13", "La 1.24 -1.69 -1.12", "O -0.16 2.19 -3.06", "La -1.46 3.04 -1.07", "La -1.46 -0.06 3.31", "La -1.47 -0.16 -3.35", "La -1.47 -3.28 1.06"]}, "Bader_charges_and_volumes_in_r²SCAN": "N -1.96 e and 16.5 Å³", "elastic_dipole_eV": {"r²SCAN": [12.2, 1.5, 6.5, 4.3, -0.2, 0.3], "HSE06": [13.2, 0.4, 7.0, 4.4, -0.2, 0.4], "PBEsol": [12.6, -0.9, 6.9, 4.0, -0.3, 0.5]}, "relaxation_volume_Å3": {"r²SCAN": 5.4, "HSE06": 5.5, "PBEsol": 5.1}, "relaxation_volume_with_the_Fermi_level_at_the_conduction_band_Å3": {"r²SCAN": 4.4, "HSE06": 4.0, "PBEsol": 3.9}}, "hop": {"largest_moves_between_its_ends": "N by (0.1, -1.4, 1.9) Å", "barrier_eV": {"r²SCAN": 1.26, "HSE06": 1.29, "PBEsol": 1.28}, "migration_dipole_eV": {"r²SCAN": [10.2, -0.4, 4.6, 4.3, -0.2, 0.3], "HSE06": [11.3, -1.6, 5.0, 4.4, -0.2, 0.4], "PBEsol": [10.9, -2.6, 5.1, 4.0, -0.3, 0.5]}, "migration_volume_Å3": {"r²SCAN": 3.8, "HSE06": 3.9, "PBEsol": 3.6}, "slopes_of_the_barrier": {"meV_per_%_of_biaxial_strain": {"(0 0 1)": {"r²SCAN": -78, "HSE06": -75, "PBEsol": -59}}, "meV_per_%_of_strain_under_uniaxial_stress": {"[1 0 0]": {"r²SCAN": -72, "HSE06": -89, "PBEsol": -87}, "[1 1 0]": {"r²SCAN": 5, "HSE06": 13, "PBEsol": 21}, "[0 1 0]": {"r²SCAN": 15, "HSE06": 26, "PBEsol": 43}}}, "classical_rates_with_an_assumed_prefactor_of_1e13_per_s": {"at_400_°C": {"log10_of_hops_per_s": {"r²SCAN": 3.6, "HSE06": 3.3, "PBEsol": 3.4}, "factor_at_1_GPa_of_pressure": {"r²SCAN": 0.66, "HSE06": 0.65, "PBEsol": 0.68}, "range_of_the_methods_in_decades": 0.3}}}, "agreement_of_the_methods": "Each of the defect's volumes and slopes has 3 methods. Of the 8 that aren't close to zero, they agree on every sign, and their range is a median 16% of the largest size.", "series_in_r²SCAN": {"hydrostatic_pressure": {"volume_change_%": [-1.5, 0.0, 1.5], "pressure_GPa": [3.11, 0.0, -2.89], "lowest_form": {"mean_distance_from_N_to_its_2_nearest_Al_Å": [1.9, 1.91, 1.919], "mean_distance_from_an_empty_site_of_O_to_its_neighbours_Å": [2.519, 2.535, 2.55]}, "saddle": {"mean_distance_from_N_to_its_1_nearest_Al_Å": [1.773, 1.779, 1.784], "mean_distance_from_an_empty_site_of_O_to_its_neighbours_Å": [2.494, 2.508, 2.522]}, "barrier_eV": [1.327, 1.256, 1.183]}, "biaxial_strain_on_(0 0 1)": {"strain_%": [-2.0, -1.0, 0.0, 1.0, 2.0], "stress_GPa": [-9.87, -4.75, 0.0, 4.41, 8.51], "volume_change_per_unit_strain": 1.56, "lowest_form": {"mean_distance_from_N_to_its_2_nearest_Al_Å": [null, null, 1.91, 1.922, 1.934], "mean_distance_from_an_empty_site_of_O_to_its_neighbours_Å": [null, null, 2.535, 2.552, 2.569]}, "saddle": {"mean_distance_from_N_to_its_1_nearest_Al_Å": [1.76, null, 1.779, 1.787, 1.796], "mean_distance_from_an_empty_site_of_O_to_its_neighbours_Å": [2.479, null, 2.508, 2.524, 2.539]}, "barrier_eV": [null, null, 1.256, 1.167, 1.066]}, "uniaxial_stress_along_[1 0 0]_unless_another_is_named": {"strain_%": [-1.0, 0.0, 1.0], "stress_GPa": [-2.92, 0.0, 3.09], "volume_change_per_unit_strain": 0.35, "lowest_form": {"direction": ["[1 0 0]", null, "[0 1 0]"], "mean_distance_from_N_to_its_2_nearest_Al_Å": [1.918, 1.91, 1.915], "mean_distance_from_an_empty_site_of_O_to_its_neighbours_Å": [2.533, 2.535, 2.541]}, "saddle": {"direction": ["[0 1 0]", null, "[1 0 0]"], "mean_distance_from_N_to_its_1_nearest_Al_Å": [1.78, 1.779, 1.787], "mean_distance_from_an_empty_site_of_O_to_its_neighbours_Å": [2.506, 2.508, 2.511]}, "barrier_eV": [1.289, 1.256, 1.242]}}, "run_times": ["r²SCAN relaxation and search for lower states of the perfect supercell, in the DFT code (160 atoms): 339 s on 8 vCPUs (AMD EPYC).", "r²SCAN relaxation and search for lower states, in the DFT code (159 atoms): 555 s on 8 vCPUs (Intel Xeon).", "r²SCAN relaxations and searches for lower states under strain of the perfect supercell, in the DFT code, 4 runs (160 atoms): 531 to 950 s each on 8 vCPUs (AMD EPYC).", "r²SCAN relaxations and searches for lower states under strain, in the DFT code (159 atoms): 2,655 s on 8 vCPUs (Intel Xeon).", "r²SCAN saddle search and search for lower states, in the DFT code (159 atoms): 2,908 s on 8 vCPUs (Intel Xeon).", "r²SCAN saddle searches and searches for lower states under strain, in the DFT code (159 atoms): 6,173 s on 8 vCPUs (Intel Xeon).", "HSE06 relaxation and search for lower states of the perfect supercell, in the DFT code (160 atoms): 37 s on one H200.", "HSE06 relaxation and search for lower states, in the DFT code (159 atoms): 2,117 s on 16 vCPUs (Intel Xeon).", "HSE06 saddle search and search for lower states, in the DFT code (159 atoms): 2,757 s on 16 vCPUs (Intel Xeon).", "PBEsol relaxation and search for lower states of the perfect supercell, in the DFT code (160 atoms): 165 s on 8 vCPUs (AMD EPYC).", "PBEsol relaxation and search for lower states, in the DFT code (159 atoms): 379 s on 8 vCPUs (Intel Xeon).", "PBEsol saddle search and search for lower states, in the DFT code (159 atoms): 646 s on 8 vCPUs (Intel Xeon)."]}